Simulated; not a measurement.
{"material": "amorphous Si₇₀Al₁₃Zr₉Y₈ oxynitride with 38% N", "nominal_atomic_percent": {"Al": 5.01, "N": 23.34, "O": 38.08, "Si": 27.0, "Y": 3.09, "Zr": 3.47}, "how_its_cells_were_made": "The learned potential PET-MAD-S 1.6 cooled 6 melts of about 100 atoms (starting temperature 3800 to 4400 K) at 84 to 96 K/ps, with its pressure corrected to DFT's, to 45% of their starting temperature, and then to 300 K in a few ps. VASP, in r²SCAN+rVV10 without spin, then relaxed each glass's atoms and volume at 0 K. Springs kept the hot anions from pairing. So fast a quench leaves more disorder than a real glass has, and the composition may really crystallise or unmix.", "cell": "Number 5 of 6. One cell's values scatter about the glass's.", "atoms_in_the_cell": {"Al": 5, "N": 24, "O": 38, "Si": 28, "Y": 3, "Zr": 3}, "structure": {"method": "A learned potential's quench, last relaxed in r²SCAN+rVV10 by our DFT code.", "cubic_cell_side_angstrom": 10.732, "positions_angstrom": {"Al": [[8.89, 9.66, 7.84], [7.74, 3.23, 0.99], [2.65, 7.65, 4.65], [5.54, 4.71, 1.31], [4.86, 3.65, 9.2]], "N": [[6.27, 10.37, 1.01], [3.16, 7.89, 6.42], [9.38, 6.2, 5.51], [1.11, 6.8, 4.64], [5.0, 4.81, 5.2], [2.85, 0.22, 7.62], [7.87, 2.18, 7.46], [4.07, 2.15, 9.42], [8.58, 10.33, 9.58], [10.61, 10.2, 7.21], [10.12, 1.9, 9.51], [5.78, 7.11, 6.75], [5.33, 9.67, 5.55], [0.06, 2.15, 6.76], [7.21, 5.15, 7.0], [1.81, 7.71, 2.29], [0.89, 6.52, 7.49], [7.23, 6.15, 4.25], [6.01, 0.14, 9.03], [4.5, 4.96, 7.99], [1.27, 3.81, 8.51], [9.75, 0.66, 4.66], [6.33, 6.7, 9.32], [1.02, 2.66, 2.47]], "O": [[6.82, 7.62, 0.95], [0.26, 5.36, 2.41], [6.96, 0.4, 4.02], [9.71, 7.51, 3.13], [2.15, 10.21, 1.67], [4.21, 8.62, 1.54], [8.31, 7.99, 7.72], [3.05, 9.31, 4.06], [1.55, 0.41, 5.22], [3.65, 2.2, 1.36], [8.23, 3.58, 4.98], [9.2, 3.41, 1.86], [6.61, 3.68, 9.24], [7.2, 5.05, 0.69], [3.15, 1.15, 3.48], [4.58, 4.98, 10.53], [3.32, 3.75, 3.51], [0.33, 4.08, 0.16], [3.44, 7.12, 9.1], [1.0, 6.87, 10.36], [1.81, 8.73, 8.51], [3.53, 10.66, 10.17], [7.53, 1.73, 0.14], [8.02, 8.71, 4.84], [6.17, 8.81, 3.14], [4.53, 7.25, 4.47], [1.67, 1.84, 10.63], [6.17, 3.18, 1.91], [7.72, 10.61, 6.73], [0.68, 10.34, 9.73], [5.04, 5.77, 2.52], [2.84, 2.98, 6.1], [4.95, 2.11, 4.8], [8.9, 6.41, 10.02], [10.03, 0.3, 1.12], [0.74, 4.46, 5.84], [9.23, 4.05, 8.26], [5.16, 1.23, 7.11]], "Si": [[1.34, 3.37, 6.86], [4.75, 8.15, 5.95], [5.53, 6.0, 4.0], [7.09, 7.0, 7.81], [2.32, 7.39, 7.76], [7.62, 3.82, 8.04], [3.21, 1.47, 10.67], [6.66, 9.57, 4.48], [4.7, 6.1, 9.25], [9.98, 0.33, 10.26], [8.07, 5.12, 5.38], [2.65, 2.5, 2.71], [0.02, 3.87, 1.83], [2.86, 9.0, 2.49], [0.13, 0.61, 5.94], [8.62, 7.27, 4.33], [1.33, 10.23, 8.16], [5.44, 5.41, 6.7], [0.77, 2.89, 9.82], [5.89, 8.85, 1.55], [0.55, 6.84, 3.02], [9.63, 2.4, 7.99], [4.29, 0.63, 8.64], [0.35, 6.04, 5.92], [7.43, 6.51, 10.66], [6.69, 0.8, 7.64], [7.12, 0.21, 10.38], [4.01, 3.43, 4.95]], "Y": [[0.47, 0.48, 2.84], [2.12, 8.67, 10.69], [5.47, 1.23, 2.5]], "Zr": [[3.6, 0.47, 5.56], [8.16, 1.57, 5.2], [0.03, 5.72, 9.31]]}}, "density": {"method": "The volume that VASP's r²SCAN+rVV10 gave after the learned potential's quench.", "known_error": "It was 4% from the measured density (root mean square) in 45 oxide glasses and dense films.", "g_per_cm3": 3.23}, "thermal_conductivity": {"method": "Calculated by the harmonic theory of Allen and Feldman, in r²SCAN+rVV10 without spin, by our plane-wave PAW DFT code. That relaxed the cell's atoms again at its volume, to 0.003 eV/Å, and found its force constants by perturbation theory, at 500 eV and Γ. They were interpolated to 4×4×4 wavevectors, with the long-ranged forces of the Born charges. A mode's diffusivity sums its couplings to the others by the heat flux, and we gave that sum's delta function a Gaussian's standard deviation of 1.5 meV, which is four spacings of the lower half of the modes. The modes have Bose–Einstein statistics, and the structure is frozen at every temperature. Anharmonicity, the long free paths of sound waves, any electrons' heat and a film's interfaces are left out.", "known_error": "It usually reads low, and it failed its check on films. For about 55 bulk oxide glasses at room temperature, it gave a median 0.8 of the measured value, and 0.65 to 1.1 for eight in ten. About a quarter of those were measured as diffusivities, which we multiplied by our own heat capacities. For 19 oxide and nitride films the median was 0.8 too, but that range was 0.5 to 1.6, and it predicted the changes between one laboratory's films no better than assuming none. In–Zn and In–Ga–Zn oxides read 0.45 to 0.75, and no oxide of Hf or Zr could be checked. Other temperatures are nearly unchecked, and the cold values can be much lower still, as Si₃N₄'s was at 100 K.", "at_300_k_w_per_m_k": 1.04, "along_x_y_and_z_at_300_k_w_per_m_k": [1.16, 0.907, 1.07], "by_temperature_w_per_m_k": {"100 K": 0.452, "150 K": 0.671, "200 K": 0.833, "250 K": 0.953, "300 K": 1.04, "400 K": 1.17, "500 K": 1.24, "600 K": 1.29}}, "dielectric_response": {"method": "Perturbation theory in r²SCAN+rVV10 by our DFT code, on a shifted 2×2×2 mesh, with the ions' part from the harmonic modes at Γ. One soft mode can dominate that part in a cell.", "known_error": "These weren't themselves checked against measurements. In 356 oxide cells both constants were a median 2% above those of a method in VASP, whose static constant erred by about 25% against measured oxides. That one was 1.6 to 1.8 times too high for five of nine films with much La or Zr, and only 0.4 to 0.6 of the four highest measured constants, those of Nb₂O₅, SrTa₂O₆, LaLuO₃ and a bismuth borate.", "electronic_dielectric_constant": 3.36, "static_dielectric_constant": 9.45, "mean_born_charges_e": {"Al": 2.79, "N": -2.26, "O": -1.99, "Si": 3.24, "Y": 3.89, "Zr": 4.46}}, "run_times": ["r²SCAN+rVV10 relaxation, perturbation theory with a field and Allen–Feldman sums in our DFT code (101 atoms): 436 s on 16 vCPUs (AMD EPYC)."]}